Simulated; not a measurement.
{"formula": "Ti4FeCo3", "space_group": "P4/mmm", "property": "plasma frequency and Fermi velocity", "method": {"name": "r²SCAN", "program": "The DFT code and BoltzTraP2 26.3.1", "known_error": "In our tests on 28 metals, its plasma frequencies missed the measured ones by 13% in the median and were mostly too high, most of all in the magnets Fe and FeSn, at 1.7 and 2.6 times the measured."}, "notes": ["BoltzTraP2 interpolated the bands from 450 irreducible k-points. The sums over the Fermi surface are at 300 K, without spin–orbit coupling. The plasma frequency is Drude's, unscreened. All electrons are taken to have one mean free path λ, which isn't calculated. Correlations that make electrons heavier are left out.", "These are the figures of the magnetic order that is given, and can change much with that order.", "The remaining notes are on the crystal's structure and ground state.", "r²SCAN can give a metal moments that are too large, or that the real one lacks, and can choose the wrong order."], "structure": {"cell": {"a": 4.222, "c": 5.971}, "sites": [["Ti", "4i", 0, 0.5, 0.2481], ["Fe", "1a", 0, 0, 0], ["Co", "1b", 0, 0, 0.5], ["Co", "1c", 0.5, 0.5, 0], ["Co", "1d", 0.5, 0.5, 0.5]], "relaxed_in": "r²SCAN", "starting_structure": "a calculated one from the Alexandria database"}, "values": {"plasma_frequency_eV": 4.33, "rms_fermi_velocity_1e5_m_per_s": 4.34, "resistivity_times_mean_free_path_1e-16_ohm_m2": 11.8, "spin_polarisation_of_current_percent": 53}, "ground_state": {"method": "r²SCAN", "program": "dft", "energy_above_hull_meV_per_atom": 0, "magnetic_order": "ferromagnetic"}, "notes_on_the_results": {"notes": ["The resistivity times λ is 11.8 × 10⁻¹⁶ Ω m² in the ab plane and 11.9 along c, with a harmonic mean of 11.8.", "The mean plasma frequency is 3.78 eV for the majority spin and 2.10 eV for the minority spin, which add in squares. In these sums the two spins have 0.41 and 0.09 states per eV and atom, with root-mean-square velocities of 4.20 and 4.91 × 10⁵ m/s. With one relaxation time, the current's spin polarisation is 53%, in favour of the majority spin."]}, "run_times": {"this_property": ["r²SCAN single point with band energies, 5 runs (8 atoms, 810 k-points, spin-polarised): from 13 s (bands at 189 k-points) to 29 s (bands at 320 k-points) on 16 vCPUs (AMD EPYC), summing to 98 s.", "BoltzTraP2, band interpolation and Boltzmann transport, 3 runs (8 atoms, 13 bands): from 5 s (75 irreducible k-points) to 8 s (450 irreducible k-points) on 4 vCPUs (AMD EPYC), summing to 18 s.", "Together these used 27 vCPU-minutes."]}}